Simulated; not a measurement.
{"formula": "NbFe4Cu", "space_group": "F-43m", "property": "optical response and colour of a metal", "method": {"name": "r²SCAN", "program": "dft", "known_error": "In our tests on 21 metals, its reflectance near 633 nm missed the measured one by 4 percentage points in the median, but by 19 to 28 in copper, TiN and AuAl₂, and in an earlier test by 38 in VN."}, "notes": ["The spectrum is that of independent particles, without local fields or spin–orbit coupling. The free electrons' damping isn't calculated, but taken as 0.1 eV. The transitions between bands are smeared by 0.1 eV, and their lifetimes, which would smooth peaks and dips, are left out.", "A reflectance is a flat surface's at normal incidence, and the colour is that of its mirror reflection in daylight. They and ε are means over polarisations. The film is free-standing and has that mean ε, and the sunlight is AM1.5G. The sphere is far smaller than the wavelength, and a value for a range is a mean over photon energy. The dip is the lowest clear local minimum from 390 to 750 nm, and its place is only rough.", "These are the figures of the magnetic order that is given, and can change much with that order. The plasma energy and colour can be far off if the moments are false.", "The lowest plasmon is taken as the first energy at which ε₁ rises through zero with an ε₂ under 2, or under 5 if that zero is sharp. The strongest peak of energy loss can lie far higher. Over 8 eV ε₁ often grazes zero, so the plasmon can be many eV wide, and another zero could have counted. Its energy hasn't been tested against measurement.", "The remaining notes are on the crystal's structure and ground state.", "r²SCAN puts the magnetic metals Cr, Fe and Co too low in energy beside many of their compounds, so one that has been made can seem unstable, most of all where that element is among its competing phases.", "r²SCAN can give a metal moments that are too large, or that the real one lacks, and can choose the wrong order."], "structure": {"cell": {"a": 6.726}, "sites": [["Nb", "4a", 0, 0, 0], ["Fe", "16e", 0.6249, 0.6249, 0.6249], ["Cu", "4c", 0.25, 0.25, 0.25]], "relaxed_in": "r²SCAN", "starting_structure": "a calculated one from the Alexandria database"}, "values": {"unscreened_plasma_energy_of_free_electrons_eV": 3.32, "lowest_plasmon_eV": 11.29, "interband_onset_eV": null, "reflectance_percent": {"450 nm": 51, "550 nm": 61, "633 nm": 60, "650 nm": 59}, "permittivity_at_633_nm": {"ε1": 0.06, "ε2": 29}, "dip_in_reflectance": {"wavelength_nm": 450, "reflectance_percent": 51}, "interband_ε2": {"0.5 eV": 50, "0.75 eV": 65, "1 eV": 55, "1.25 eV": 49, "1.5 eV": 33, "2 eV": 30, "3 eV": 18, "5 eV": 10}, "colour_CIELAB": {"L*": 82, "a*": -1, "b*": 8, "C*": 8}, "sunlight_absorbed_by_an_opaque_piece_percent": 38, "daylight_through_a_10_nm_film_percent": 18, "absorption_of_a_small_sphere_in_water_um2_per_um3": {"400 to 700 nm": 12, "700 to 1350 nm": 3.7}, "mean_interband_ε2_from_800_to_2500_nm": 52}, "ground_state": {"method": "r²SCAN", "program": "dft", "energy_above_hull_meV_per_atom": 108, "magnetic_order": "ferrimagnetic"}, "notes_on_the_results": {"notes": ["The mean ε₁ first rises through zero at 0.43 eV, but with an ε₂ of 62 that is too damped to count as a plasmon. The lowest zero that is sharp, or has little loss, is the plasmon at 11.29 eV.", "Up to 8 eV, the mean ε₂ of the transitions between bands has a local peak of 66 at 0.8 eV. It is already over 1 at 0.3 eV, the lowest energy that is looked at, so no onset is given. A clear window, in which it stays under 1 just above the plasmon, is looked for only where the plasmon lies under 5 eV.", "The absorption of a small sphere of it in water has no strong, clear peak between 0.5 and 5 eV, but rises to 49 μm² per μm³ by 5 eV. The sphere's plasmon needs ε₁ near −3.5 and a small ε₂."]}, "run_times": {"this_property": ["r²SCAN single point with independent-particle optics (6 atoms, 11×11×11 k-mesh, 103 bands, k·p interpolation between the k-points, spin-polarised): 77 s on 4 vCPUs (AMD EPYC)."]}}